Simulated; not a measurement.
{"material": "amorphous Al₅₁La₄₉ oxide", "family": "amorphous high-κ oxides", "design": {"base": "La", "second": "Al", "second_percent": 51, "third": null, "third_percent": 0, "fourth": null, "fourth_percent": 0, "nitrogen": 0}, "nominal_atomic_percent": {"Al": 20.4, "La": 19.6, "O": 60.0}, "method": "One cell of this glass, which learned potentials quenched from the melt and DFT then relaxed. One cell's values scatter about the glass's. Springs kept the hot anions from pairing. So fast a quench leaves more disorder than a real glass has, and the composition may really crystallise or unmix. VASP then calculated the cells in r²SCAN+rVV10 at one k-point, without spin. A cell counts as relaxed if no force is over 0.15 eV/Å. A learned potential proposes how the ions follow a strain or a field, and directions in which it slides are pinned. That can leave one cell's modulus a fifth too high. The moduli are Voigt's averages, an upper bound. Neighbours are counted within 1.32 times the cation's usual distance to its three nearest anions, and their means are over the cations. The mean bond length averages each kind of bond's median. The formation energy is from the elements' crystals and molecules, whose runs had their own cutoff and k-meshes, with no correction. The electrons' responses are plain r²SCAN's. The spectrum is of independent electrons on a finer mesh, with the empty bands raised by HSE06's shift. Tauc's line is fitted where α is 30,000 to 200,000 per cm, and no gap is given where it ends well below the cells' lowest transitions. The index is at 633 nm, from ε∞ in a finite field, with that spectrum's dispersion.", "check_against_measurements": {"summary": "Against measurements on dense films and bulk glasses of oxides and oxynitrides, this method's mean error, and its root-mean-square error in a change, were: density 1% low and 5% (45 cases); Young's modulus 18% low and 21% (29 cases); index 1% high and 3% (34 cases); dielectric constant κ 3% low and 37% (76 cases); Tauc gap 13% low and 23% (31 cases, and 1 with no value). Over amorphous materials of all sorts, they were 1% high and 2% for 50 bond lengths, and 1% high and 13% for 53 coordination numbers. No formation energy or thermal conductivity was compared.", "properties": {"density": {"bar": "met", "least_change_taken_as_resolved": "12%"}, "Young's modulus": {"bar": "missed, with an error in a change of 21% (23% among films), against a bar of 11% and 64% for predicting no change", "least_change_taken_as_resolved": "26%"}, "refractive index": {"bar": "missed, with an error in a change of 4.1% among films, against a bar of 3.5% and 19% for predicting no change", "least_change_taken_as_resolved": "7%"}, "dielectric constant κ": {"bar": "missed, with an error in a change of 37% (45% among films), against a bar of 15% and 90% for predicting no change", "least_change_taken_as_resolved": "57%"}, "Tauc gap": {"bar": "missed, with an error in a change of 23%, against a bar of 9% and 39% for predicting no change", "least_change_taken_as_resolved": "26%"}, "mean bond length": {"bar": "missed, with an error in a change of 2.7% among films, against a bar of 2% and 22% for predicting no change", "least_change_taken_as_resolved": "4%"}, "mean coordination number": {"bar": "missed, with an error in a change of 13% (15% among films), against a bar of 10% and 69% for predicting no change", "least_change_taken_as_resolved": "17%"}}}, "known_limit": "In the comparison with measurements, five of nine films with much La or Zr had a calculated κ of 1.6 to 1.8 times the measured one, though two of LaLuO₃ had a third too little. So a rise in κ that comes from adding either may not be real.", "atoms_in_the_cell": {"Al": 20, "La": 20, "O": 60}, "density_g_per_cm3": 4.968, "youngs_modulus_gpa": 102.456, "mean_coordination": 5.6, "mean_bond_length_angstrom": 2.217, "formation_energy_ev_per_atom": -3.503, "bulk_modulus_gpa": 81.757, "shear_modulus_gpa": 39.677, "failures": [], "structure_from_the_learned_potential": {"cubic_cell_side_angstrom": 11.247, "positions_angstrom": {"Al": [[2.187, 0.162, 1.635], [4.181, 8.021, 9.196], [0.344, 1.602, 2.728], [5.846, 5.393, 9.506], [6.273, 6.054, 4.13], [1.971, 0.519, 9.821], [0.915, 3.577, 8.274], [6.489, 9.882, 3.995], [0.826, 6.877, 5.311], [1.659, 0.964, 4.923], [6.945, 8.797, 9.779], [1.312, 9.143, 10.711], [10.866, 7.335, 1.279], [4.768, 10.873, 8.834], [11.22, 3.748, 5.369], [5.035, 8.443, 5.868], [9.183, 6.044, 5.324], [4.349, 11.122, 5.458], [4.947, 5.541, 1.374], [8.348, 0.769, 2.711]], "La": [[3.135, 8.529, 2.796], [9.957, 10.644, 0.358], [7.836, 7.927, 1.999], [7.262, 0.285, 6.601], [10.503, 0.602, 7.83], [7.692, 2.132, 10.226], [3.657, 5.767, 6.861], [11.202, 2.859, 11.156], [10.698, 9.869, 4.168], [1.788, 9.293, 7.257], [1.862, 4.36, 2.744], [7.444, 3.907, 6.891], [5.405, 2.541, 3.778], [5.542, 10.8, 0.974], [2.052, 6.126, 10.743], [8.801, 4.194, 2.467], [3.944, 2.731, 0.357], [8.935, 8.488, 7.088], [9.165, 5.683, 9.961], [4.137, 2.298, 7.652]], "O": [[1.054, 5.139, 4.96], [9.654, 4.416, 4.833], [0.911, 11.233, 6.146], [4.215, 4.234, 2.349], [0.09, 7.858, 10.872], [1.275, 2.012, 9.159], [3.772, 6.813, 1.13], [2.997, 0.583, 11.225], [6.342, 5.981, 2.341], [2.038, 4.073, 0.311], [10.145, 8.725, 2.097], [8.342, 1.874, 7.837], [6.64, 9.092, 5.572], [1.691, 9.603, 1.101], [4.964, 6.916, 4.978], [5.034, 10.963, 7.097], [9.032, 3.756, 0.124], [7.457, 4.413, 9.274], [0.971, 6.365, 1.758], [8.054, 0.662, 0.968], [0.705, 10.563, 9.873], [1.38, 8.248, 4.374], [5.427, 4.71, 11.122], [5.747, 0.159, 4.438], [2.537, 8.439, 9.655], [5.756, 8.952, 2.719], [6.282, 4.479, 4.823], [1.3, 0.057, 3.433], [10.854, 9.248, 7.811], [3.724, 10.704, 2.283], [7.739, 2.269, 3.366], [5.182, 9.392, 9.79], [3.055, 11.189, 8.582], [5.463, 1.073, 9.552], [3.319, 1.288, 5.389], [10.367, 7.323, 5.311], [10.063, 0.665, 2.986], [10.937, 3.27, 2.234], [4.188, 6.302, 9.374], [1.709, 7.003, 6.835], [2.296, 2.044, 2.243], [9.296, 10.614, 6.019], [11.088, 3.108, 6.988], [0.478, 0.817, 1.028], [7.961, 6.631, 4.211], [2.489, 3.975, 7.66], [5.53, 1.711, 1.55], [7.999, 10.341, 3.276], [0.719, 2.406, 4.462], [9.392, 6.328, 1.048], [7.608, 9.79, 8.502], [7.597, 9.225, 0.084], [4.367, 8.115, 7.451], [5.295, 4.424, 7.99], [8.656, 6.013, 7.002], [5.87, 2.226, 6.262], [3.8, 9.505, 5.163], [9.792, 1.156, 10.064], [6.851, 7.031, 9.593], [0.135, 4.665, 9.44]]}}, "structure_relaxed_by_dft": {"cubic_cell_side_angstrom": 11.265, "positions_angstrom": {"Al": [[2.181, 0.152, 1.617], [4.179, 8.037, 9.194], [0.358, 1.614, 2.731], [5.843, 5.398, 9.543], [6.243, 6.06, 4.154], [1.971, 0.51, 9.802], [0.927, 3.579, 8.27], [6.507, 9.91, 4.0], [0.831, 6.892, 5.332], [1.688, 0.983, 4.916], [6.949, 8.792, 9.81], [1.308, 9.161, 10.71], [10.86, 7.358, 1.267], [4.771, 10.896, 8.857], [11.264, 3.758, 5.364], [5.029, 8.469, 5.864], [9.198, 6.04, 5.345], [4.373, 11.165, 5.479], [4.942, 5.521, 1.408], [8.388, 0.798, 2.734]], "La": [[3.142, 8.562, 2.823], [9.961, 10.646, 0.349], [7.839, 7.939, 2.033], [7.278, 0.279, 6.616], [10.532, 0.594, 7.814], [7.715, 2.121, 10.255], [3.689, 5.774, 6.86], [11.24, 2.835, 11.163], [10.729, 9.911, 4.185], [1.823, 9.306, 7.223], [1.86, 4.405, 2.707], [7.436, 3.911, 6.921], [5.431, 2.548, 3.79], [5.584, 10.814, 0.977], [2.048, 6.142, 10.753], [8.849, 4.221, 2.45], [3.944, 2.71, 0.392], [8.953, 8.488, 7.102], [9.185, 5.66, 9.973], [4.133, 2.295, 7.664]], "O": [[1.074, 5.158, 4.954], [9.69, 4.423, 4.844], [0.934, 0.003, 6.137], [4.222, 4.202, 2.382], [0.076, 7.881, 10.883], [1.295, 2.017, 9.152], [3.715, 6.757, 1.218], [2.972, 0.58, 11.221], [6.347, 5.967, 2.366], [2.054, 4.083, 0.282], [10.15, 8.74, 2.112], [8.354, 1.867, 7.846], [6.648, 9.103, 5.573], [1.682, 9.616, 1.088], [4.916, 6.967, 4.936], [5.049, 10.98, 7.12], [9.069, 3.75, 0.128], [7.451, 4.406, 9.312], [0.922, 6.354, 1.747], [8.117, 0.682, 0.983], [0.7, 10.579, 9.865], [1.394, 8.284, 4.421], [5.403, 4.715, 11.156], [5.768, 0.167, 4.451], [2.544, 8.46, 9.667], [5.767, 8.976, 2.727], [6.141, 4.517, 4.918], [1.326, 0.067, 3.429], [10.899, 9.29, 7.742], [3.733, 10.716, 2.251], [7.758, 2.312, 3.366], [5.193, 9.402, 9.79], [3.064, 11.206, 8.571], [5.462, 1.075, 9.596], [3.35, 1.316, 5.386], [10.38, 7.325, 5.319], [10.095, 0.698, 3.056], [10.967, 3.28, 2.223], [4.19, 6.322, 9.4], [1.726, 7.002, 6.852], [2.283, 2.046, 2.203], [9.3, 10.629, 6.024], [11.124, 3.103, 6.98], [0.448, 0.797, 1.043], [7.948, 6.593, 4.246], [2.503, 3.978, 7.651], [5.582, 1.705, 1.544], [8.007, 10.384, 3.268], [0.757, 2.43, 4.45], [9.373, 6.362, 1.037], [7.666, 9.776, 8.55], [7.569, 9.229, 0.113], [4.381, 8.126, 7.452], [5.296, 4.433, 8.029], [8.672, 6.021, 7.03], [5.89, 2.218, 6.293], [3.802, 9.556, 5.186], [9.813, 1.144, 10.072], [6.856, 7.028, 9.613], [0.137, 4.659, 9.447]]}}, "run_times": ["melt and quench on the learned potential PET-MAD-S 1.6 (with VASP's single points, to correct its pressure), 6 runs (100 atoms): 3,639 to 7,904 s each on 4 vCPUs (AMD EPYC, Intel Xeon).", "r²SCAN+rVV10 relaxation in VASP, 6 runs (100 atoms): 363 to 1,317 s each on 16 vCPUs (AMD EPYC, Intel Xeon).", "r²SCAN response to a field in VASP, 4 runs (100 atoms): 1,660 to 3,812 s each on 16 vCPUs (AMD EPYC).", "r²SCAN+rVV10 force constants in VASP, 4 runs (100 atoms): 551 to 1,813 s each on 16 vCPUs (AMD EPYC, Intel Xeon).", "r²SCAN+rVV10 elastic constants in VASP, 6 runs (100 atoms): 739 to 1,807 s each on 16 vCPUs (AMD EPYC).", "HSE06 levels in VASP, 4 runs (100 atoms): 163 to 374 s each on 16 vCPUs (AMD EPYC).", "r²SCAN optical spectrum in VASP, 4 runs (100 atoms): 434 to 1,576 s each on 16 vCPUs (AMD EPYC).", "r²SCAN response to a field in VASP (again, by damped steps, as the Born charges had missed their sum rule) (100 atoms): 3,593 s on 16 vCPUs (AMD EPYC)."]}